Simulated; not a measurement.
{"formula": "CsTlSc2Br8", "space_group": "R-3", "property": "band gap", "method": {"name": "HSE06, without phonons or spin–orbit coupling, but for the values that name the coupling", "program": "dft"}, "notes": ["HSE06's band edges were sought on its k-mesh, at points where the ground state's bands lie at or near their edges, and where its own levels pointed to a narrower gap. So a place that symmetry doesn't fix is usually taken from those bands, and is only rough.", "The change that spin–orbit coupling makes to the gap is from HSE06 made self-consistent with it.", "In our tests on five halides of Tl or Pb, HSE06's gap with the coupling was 0.4 to 1.0 eV narrower than the measured one.", "Coordinates of k are in the reciprocal axes of the conventional cell."], "values": {"band_gap_eV": 4.67, "gap_type": "indirect", "valence_top_at": "zone-boundary point k = (0, 0, 1.5)", "conduction_bottom_at": "zone-boundary point k = (0, 0.5, 1)", "least_direct_gap_eV": 4.79, "least_direct_gap_at": "near k = (0.22, 0.04, 0.62)", "band_gap_with_spin_orbit_eV": 4.54, "least_direct_gap_with_spin_orbit_eV": 4.66}, "structure": {"cell": {"a": 7.269, "c": 29.23}, "sites": [["Cs", "3a", 0, 0, 0], ["Tl", "3b", 0, 0, 0.5], ["Sc", "6c", 0, 0, 0.2548], ["Br", "6c", 0, 0, 0.3396], ["Br", "18f", 0.0153, 0.3869, 0.5614]], "relaxed_in": "r²SCAN+rVV10", "starting_structure": "a calculated one from the Alexandria database"}, "ground_state": {"method": "r²SCAN+rVV10", "program": "dft", "energy_above_hull_meV_per_atom": 120, "band_gap_eV": 3.88, "band_gap_with_spin_orbit_eV": 3.8, "magnetic_order": "none"}, "notes_on_the_results": {"on_the_method": {"known_error": "In our tests on ten ionic halides to which it gave 4 to 6 eV, HSE06 was 1.1 to 2.6 eV narrower than the measured band gap."}}, "run_times": {"this_property": ["HSE06 single point with band energies, 2 runs (12 atoms, 16 k-points): 19 s (bands at 2 k-points) and 42 s (bands at 3 k-points) on 16 vCPUs (Intel Xeon).", "HSE06+SOC single point with band energies (12 atoms, 16 k-points, bands at 2 k-points): 3.5 min on 16 vCPUs (Intel Xeon).", "Together these used 71 vCPU-minutes."]}}